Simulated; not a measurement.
{"formula": "PbVOF5", "space_group": "Pbcm", "property": "relaxed structure and formation energy", "method": {"name": "r²SCAN", "program": "dft", "known_error": "On oxides and halides in our tests, it missed measured formation enthalpies by 0.07 eV per atom and volumes by 1% on average. Its competing phases and elements may have used any of our builds. Put on one zero, their energies agreed within 0.13 meV per atom in nine of ten, but about one magnetic run in fifty ended in another state."}, "notes": ["A learned potential took the relaxation's first steps, and DFT finished it. No distortion of lower symmetry was looked for, except any that an order of spins or orbitals brings, so the crystal may be unstable against one.", "The values with spin–orbit coupling rest on a further run, with no atom moved. All the others leave it out. In our tests on four compounds of Pb, formation energies lay 0.12 eV per atom below measured enthalpies on average without the coupling, and 0.03 below with it.", "The hull is built from a list of measured and predicted phases of these elements, in the same method. Most of those were relaxed by a learned potential and then loosely by DFT, which in a few left the potential's cell as it was.", "In our tests the cohesive energies of 22 transition metals missed by 0.4 eV per atom on average, and a compound carries its elements' errors in proportion.", "Without spin–orbit coupling, which lowers free atoms of Tl, Pb, Bi and Po, the cohesive energy is too high.", "A label such as F1 counts that element's sites, in the structure's order.", "The formation energy is relative to fcc Pb, bcc V, O₂ molecules and F₂ molecules.", "Our list of phases has no other structure of this formula, so none was compared.", "In our tests on thirteen oxides of pentavalent V, the gap in r²SCAN was from 13% narrower than the measured one to 30% wider, and more often wider."], "values": {"formation_energy_eV_per_atom": -2.802, "energy_above_hull_meV_per_atom": 0, "cohesive_energy_eV_per_atom": 4.64, "band_gap_eV": 2.35, "gap_is_direct": true, "least_direct_gap_eV": 2.35, "density_g_per_cm3": 5.5, "volume_Å3_per_atom": 13.92, "magnetic_order": "none", "formation_energy_with_spin_orbit_eV_per_atom": -2.752, "band_gap_with_spin_orbit_eV": 2.34, "least_direct_gap_with_spin_orbit_eV": 2.34, "dimensions_of_bonding": 3, "is_polar": false, "nearest_neighbours_Å": {"V–O": 1.57, "V–F": 1.84, "Pb–F": 2.46}, "neighbours": {"Pb": "6 F (2 at 2.46, 2 at 2.51 and 2 at 2.55 Å) [2 more F at 2.98 Å]", "V": "1 O at 1.57 Å and 5 F (4 at 1.84 and 1 at 2.15 Å) [VOF₅ octahedron, uneven bonds, angles 80 to 100°]", "O": "1 V at 1.57 Å", "F1": "1 V at 2.15 Å and 2 Pb at 2.46 Å", "F2": "1 V at 1.84 Å and 1 Pb at 2.51 Å (V–F–Pb 146°)", "F3": "1 V at 1.84 Å and 1 Pb at 2.55 Å (V–F–Pb 139°)"}, "shortest_distances_of_other_pairs_Å": {"Pb–V": 3.72}, "lowest_mixture_of_other_formulas": [{"formula": "PbV2O2F8", "space_group": "P-1", "share_of_atoms": 0.812, "formation_energy_eV_per_atom": -2.854, "structure_is_from": "the Materials Project"}, {"formula": "PbF2", "space_group": "Fm-3m", "share_of_atoms": 0.188, "formation_energy_eV_per_atom": -2.557, "structure_is_from": "the Materials Project"}], "energy_above_that_mixture_meV_per_atom": -4}, "structure": {"cell": {"a": 4.858, "b": 9.795, "c": 9.361}, "sites": [["Pb", "4c", 0.029, 0.25, 0], ["V", "4d", 0.4043, 0.5485, 0.25], ["O", "4d", 0.3486, 0.9459, 0.25], ["F", "4d", 0.0581, 0.6857, 0.25], ["F", "8e", 0.1915, 0.0314, 0.6106], ["F", "8e", 0.479, 0.1695, 0.1128]], "relaxed_in": "r²SCAN", "before_relaxation": {"source": "a calculated one from the Materials Project", "space_group": "Pbcm", "cell": {"a": 5.03, "b": 9.993, "c": 9.488}, "sites": [["Pb", "4c", 0.0531, 0.25, 0], ["V", "4d", 0.3935, 0.5518, 0.25], ["O", "4d", 0.3637, 0.9477, 0.25], ["F", "4d", 0.0637, 0.6902, 0.25], ["F", "8e", 0.1841, 0.0298, 0.6109], ["F", "8e", 0.4811, 0.1705, 0.1125]]}}, "notes_on_the_results": {"notes": ["Through its 6 F, Pb shares corners with 2 Pb (Pb–F–Pb 144°) and 6 V. Through its 1 O and 5 F, V shares corners with 6 Pb.", "The relaxed crystal is itself among the listed phases, one from the Materials Project, and the Materials Project or the COD lists a sample in its space group.", "No moments survive from a start with parallel spins.", "The band gap is direct, at Γ."]}, "run_times": {"relaxation_and_ground_state": ["The learned potential PET-OMat, first guess at the structure, which DFT may not use (32 atoms): 10 s on 4 vCPUs (AMD EPYC).", "r²SCAN single point, 2 runs (32 atoms): 14 s (16 k-points) and 31 s (24 k-points, spin-polarised) on 4 vCPUs (AMD EPYC).", "r²SCAN relaxation, 2 runs (32 atoms): 16 s (90 k-points, 2 steps) and 18 s (24 k-points, 8 steps) on 16 vCPUs (AMD EPYC).", "r²SCAN single point with band energies (32 atoms, 24 k-points, bands at 58 k-points): 17 s on 16 vCPUs (AMD EPYC).", "r²SCAN single point with band energies (32 atoms, 24 k-points, bands at 4 k-points): 17 s on 4 vCPUs (AMD EPYC).", "r²SCAN+SOC single point with band energies (32 atoms, 16 k-points, bands at 12 k-points): 21 s on 16 vCPUs (AMD EPYC).", "Together these used 24 vCPU-minutes."]}}